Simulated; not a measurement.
{"material": "amorphous Al₃₉Hf₃₂Zr₂₉ oxide", "family": "amorphous high-κ oxides", "design": {"base": "Hf", "second": "Zr", "second_percent": 29, "third": "Al", "third_percent": 39, "fourth": null, "fourth_percent": 0, "nitrogen": 0}, "nominal_atomic_percent": {"Al": 13.9, "Hf": 11.41, "O": 64.35, "Zr": 10.34}, "method": "One cell of this glass, which learned potentials quenched from the melt and DFT then relaxed. One cell's values scatter about the glass's. Springs kept the hot anions from pairing. So fast a quench leaves more disorder than a real glass has, and the composition may really crystallise or unmix. VASP then calculated the cells in r²SCAN+rVV10 at one k-point, without spin. A cell counts as relaxed if no force is over 0.15 eV/Å. A learned potential proposes how the ions follow a strain or a field, and directions in which it slides are pinned. That can leave one cell's modulus a fifth too high. The moduli are Voigt's averages, an upper bound. Neighbours are counted within 1.32 times the cation's usual distance to its three nearest anions, and their means are over the cations. The mean bond length averages each kind of bond's median. The formation energy is from the elements' crystals and molecules, whose runs had their own cutoff and k-meshes, with no correction. The electrons' responses are plain r²SCAN's. The spectrum is of independent electrons on a finer mesh, with the empty bands raised by HSE06's shift. Tauc's line is fitted where α is 30,000 to 200,000 per cm, and no gap is given where it ends well below the cells' lowest transitions. The index is at 633 nm, from ε∞ in a finite field, with that spectrum's dispersion.", "check_against_measurements": {"summary": "Against measurements on dense films and bulk glasses of oxides and oxynitrides, this method's mean error, and its root-mean-square error in a change, were: density 1% low and 5% (45 cases); Young's modulus 18% low and 21% (29 cases); index 1% high and 3% (34 cases); dielectric constant κ 3% low and 37% (76 cases); Tauc gap 13% low and 23% (31 cases, and 1 with no value). Over amorphous materials of all sorts, they were 1% high and 2% for 50 bond lengths, and 1% high and 13% for 53 coordination numbers. No formation energy or thermal conductivity was compared.", "properties": {"density": {"bar": "met", "least_change_taken_as_resolved": "12%"}, "Young's modulus": {"bar": "missed, with an error in a change of 21% (23% among films), against a bar of 11% and 64% for predicting no change", "least_change_taken_as_resolved": "26%"}, "refractive index": {"bar": "missed, with an error in a change of 4.1% among films, against a bar of 3.5% and 19% for predicting no change", "least_change_taken_as_resolved": "7%"}, "dielectric constant κ": {"bar": "missed, with an error in a change of 37% (45% among films), against a bar of 15% and 90% for predicting no change", "least_change_taken_as_resolved": "57%"}, "Tauc gap": {"bar": "missed, with an error in a change of 23%, against a bar of 9% and 39% for predicting no change", "least_change_taken_as_resolved": "26%"}, "mean bond length": {"bar": "missed, with an error in a change of 2.7% among films, against a bar of 2% and 22% for predicting no change", "least_change_taken_as_resolved": "4%"}, "mean coordination number": {"bar": "missed, with an error in a change of 13% (15% among films), against a bar of 10% and 69% for predicting no change", "least_change_taken_as_resolved": "17%"}}}, "atoms_in_the_cell": {"Al": 14, "Hf": 11, "O": 65, "Zr": 11}, "density_g_per_cm3": 5.895, "youngs_modulus_gpa": 151.201, "mean_coordination": 5.694, "mean_bond_length_angstrom": 2.014, "formation_energy_ev_per_atom": -3.527, "bulk_modulus_gpa": 129.295, "shear_modulus_gpa": 57.927, "failures": [], "structure_from_the_learned_potential": {"cubic_cell_side_angstrom": 10.75, "positions_angstrom": {"Al": [[6.29, 2.194, 8.727], [9.656, 6.729, 1.039], [1.816, 6.545, 1.24], [2.949, 10.349, 6.378], [8.395, 1.479, 3.294], [1.889, 10.746, 2.967], [2.337, 9.416, 0.654], [2.503, 2.9, 2.283], [5.184, 4.071, 6.273], [7.639, 4.66, 7.485], [6.588, 4.881, 10.523], [8.406, 2.523, 0.444], [4.826, 9.478, 1.658], [9.369, 2.275, 8.616]], "Hf": [[4.905, 7.741, 7.264], [5.007, 0.998, 4.595], [10.415, 0.648, 6.363], [0.245, 8.666, 9.444], [8.017, 7.418, 8.603], [6.931, 7.361, 2.214], [3.532, 8.036, 4.037], [0.891, 1.188, 10.288], [8.233, 9.935, 0.439], [7.1, 6.6, 5.334], [0.238, 8.227, 6.269]], "O": [[3.406, 1.279, 6.201], [6.323, 3.277, 7.368], [1.435, 0.165, 1.253], [5.21, 0.235, 2.742], [1.227, 8.005, 0.434], [7.721, 8.045, 4.03], [3.864, 8.475, 0.281], [5.062, 8.034, 2.755], [4.434, 0.108, 0.464], [3.946, 9.54, 7.616], [2.034, 7.275, 5.466], [7.698, 9.417, 9.298], [3.451, 4.381, 6.545], [9.225, 3.692, 7.494], [9.565, 7.261, 10.089], [0.274, 5.961, 1.796], [1.983, 9.992, 9.673], [7.789, 2.66, 9.438], [8.332, 5.769, 1.653], [9.965, 2.345, 10.345], [5.906, 0.526, 8.286], [6.934, 8.289, 6.829], [4.98, 7.375, 5.29], [0.576, 10.043, 3.856], [6.541, 9.088, 1.117], [0.73, 2.23, 5.736], [1.915, 4.323, 8.896], [2.62, 1.545, 3.473], [5.028, 2.177, 9.96], [2.404, 6.779, 2.883], [6.517, 5.766, 3.518], [8.66, 10.66, 2.61], [8.479, 6.278, 6.909], [3.554, 6.687, 8.28], [5.93, 7.486, 8.976], [7.811, 4.43, 5.25], [2.907, 5.585, 0.325], [5.953, 5.618, 6.756], [9.001, 8.266, 1.707], [0.929, 7.282, 7.955], [6.964, 3.608, 0.955], [2.979, 9.43, 2.405], [9.851, 4.699, 3.806], [0.165, 1.318, 8.248], [9.672, 8.692, 7.859], [9.208, 1.785, 4.849], [6.74, 2.206, 3.267], [3.629, 9.914, 4.834], [4.737, 3.02, 4.895], [1.228, 9.984, 6.595], [2.672, 1.708, 9.311], [2.063, 4.061, 3.547], [10.354, 7.391, 4.519], [4.98, 4.688, 9.768], [0.867, 4.807, 5.834], [10.138, 10.237, 10.382], [6.433, 0.21, 5.602], [7.417, 1.0, 0.575], [6.037, 6.322, 0.662], [9.018, 2.69, 2.15], [1.705, 2.789, 0.727], [7.623, 5.395, 9.175], [8.671, 1.009, 7.443], [9.382, 9.737, 5.64], [4.105, 3.095, 1.553]], "Zr": [[3.283, 3.562, 10.224], [0.869, 5.841, 3.944], [7.385, 10.271, 7.227], [5.609, 1.767, 1.372], [4.042, 0.265, 9.286], [9.811, 3.658, 5.534], [7.873, 4.289, 3.02], [9.487, 9.164, 3.64], [2.542, 3.003, 5.298], [2.016, 5.586, 7.482], [4.435, 6.723, 10.221]]}}, "structure_relaxed_by_dft": {"cubic_cell_side_angstrom": 10.729, "positions_angstrom": {"Al": [[6.289, 2.177, 8.698], [9.633, 6.707, 1.026], [1.813, 6.537, 1.232], [2.943, 10.335, 6.362], [8.373, 1.469, 3.298], [1.889, 10.717, 2.976], [2.332, 9.402, 0.654], [2.504, 2.893, 2.28], [5.175, 4.073, 6.264], [7.628, 4.655, 7.449], [6.581, 4.859, 10.494], [8.386, 2.521, 0.447], [4.814, 9.453, 1.654], [9.358, 2.281, 8.607]], "Hf": [[4.897, 7.728, 7.249], [5.02, 0.992, 4.584], [10.405, 0.655, 6.357], [0.253, 8.662, 9.418], [8.009, 7.392, 8.585], [6.912, 7.344, 2.2], [3.523, 8.019, 4.028], [0.886, 1.193, 10.273], [8.223, 9.914, 0.436], [7.082, 6.6, 5.317], [0.23, 8.22, 6.244]], "O": [[3.417, 1.281, 6.204], [6.311, 3.27, 7.349], [1.428, 0.163, 1.261], [5.21, 0.212, 2.735], [1.212, 7.995, 0.436], [7.692, 8.045, 4.017], [3.848, 8.445, 0.288], [5.05, 8.005, 2.747], [4.405, 0.102, 0.465], [3.932, 9.521, 7.596], [2.026, 7.277, 5.461], [7.682, 9.389, 9.282], [3.445, 4.393, 6.525], [9.212, 3.692, 7.481], [9.543, 7.253, 10.066], [0.272, 5.943, 1.786], [1.983, 9.973, 9.653], [7.773, 2.667, 9.424], [8.311, 5.751, 1.646], [9.949, 2.355, 10.336], [5.916, 0.505, 8.274], [6.922, 8.259, 6.809], [4.969, 7.354, 5.278], [0.581, 10.004, 3.876], [6.525, 9.067, 1.11], [0.739, 2.235, 5.729], [1.898, 4.319, 8.878], [2.625, 1.541, 3.47], [5.018, 2.162, 9.923], [2.392, 6.767, 2.874], [6.496, 5.76, 3.511], [8.639, 10.636, 2.598], [8.486, 6.272, 6.888], [3.537, 6.687, 8.267], [5.92, 7.474, 8.957], [7.788, 4.423, 5.253], [2.898, 5.57, 0.324], [5.948, 5.617, 6.757], [8.987, 8.246, 1.695], [0.918, 7.283, 7.94], [6.941, 3.595, 0.961], [2.972, 9.404, 2.405], [9.817, 4.678, 3.796], [0.175, 1.326, 8.238], [9.64, 8.699, 7.842], [9.194, 1.78, 4.84], [6.713, 2.179, 3.275], [3.62, 9.904, 4.816], [4.732, 3.016, 4.893], [1.226, 9.972, 6.6], [2.662, 1.709, 9.287], [2.059, 4.053, 3.54], [10.32, 7.369, 4.501], [4.973, 4.672, 9.739], [0.85, 4.816, 5.821], [10.113, 10.235, 10.357], [6.428, 0.183, 5.598], [7.402, 0.996, 0.566], [6.031, 6.301, 0.65], [8.989, 2.677, 2.152], [1.697, 2.788, 0.729], [7.612, 5.384, 9.148], [8.657, 1.025, 7.435], [9.355, 9.726, 5.635], [4.098, 3.084, 1.541]], "Zr": [[3.272, 3.551, 10.198], [0.856, 5.823, 3.92], [7.41, 10.23, 7.219], [5.591, 1.744, 1.359], [4.038, 0.265, 9.252], [9.801, 3.653, 5.533], [7.844, 4.273, 3.023], [9.457, 9.14, 3.634], [2.552, 2.998, 5.289], [1.996, 5.587, 7.467], [4.429, 6.703, 10.197]]}}, "run_times": ["melt and quench on the learned potential PET-MAD-S 1.6 (with VASP's single points, to correct its pressure), 6 runs (98 to 101 atoms): 4,342 to 7,848 s each on 4 vCPUs (AMD EPYC, Intel Xeon).", "r²SCAN+rVV10 relaxation in VASP, 6 runs (98 to 101 atoms): 207 to 671 s each on 16 vCPUs (AMD EPYC, Intel Xeon).", "r²SCAN response to a field in VASP, 4 runs (98 to 101 atoms): 1,337 to 1,699 s each on 16 vCPUs (AMD EPYC, Intel Xeon).", "r²SCAN+rVV10 force constants in VASP, 4 runs (98 to 101 atoms): 608 to 865 s each on 16 vCPUs (AMD EPYC, Intel Xeon).", "r²SCAN+rVV10 elastic constants in VASP, 6 runs (98 to 101 atoms): 956 to 2,404 s each on 16 vCPUs (AMD EPYC).", "HSE06 levels in VASP, 4 runs (98 to 101 atoms): 151 to 313 s each on 16 vCPUs (AMD EPYC, Intel Xeon).", "r²SCAN optical spectrum in VASP, 4 runs (98 to 101 atoms): 554 to 1,059 s each on 16 vCPUs (AMD EPYC, Intel Xeon)."]}